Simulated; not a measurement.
{"series": "β-Hydride elimination from NHMe in B(NHMe)Z2, in the gas", "what_changes": "the ligand Z, which stays", "about": "These values are gathered from the members' own records, and the series may have further members that aren't given here. A pair of members is compared in the methods that have both. The methods disagree on it if two put it in opposite orders, each by more than any stated margin, and it's otherwise too close to tell if one is within that margin. Signs are counted likewise. A percentage is null where the mean size is within the margin. Agreement between methods doesn't show that they're right.", "quantities": [{"quantity": "the reaction's enthalpy at 298 K, in kJ/mol", "methods_and_checks": ["Single points, in Gaussian bases, on PBE0-D3(BJ) structures, with shared vibrational and spin–orbit terms. CCSD(T) is in a triple-zeta basis, with MP2's correction to quadruple zeta. A member may never have been made. The check that follows covers only the members that are marked as within it. On 16 measured enthalpies of reductive elimination (of H2, CH4, SiH4 or a halogen, mostly from groups 13 and 14), ωB97M-V is off by a mean of 11 kJ/mol (3.7%), and passes the marks that were set beforehand."], "members": [{"member": "BH2(NHMe) (Z = H)", "ωB97M-V": 268.5, "PBE0-D3(BJ)": 284.8, "r²SCAN-D4": 277.8, "ωB97M(2)": 268.8, "CCSD(T)": 260.6}, {"member": "BMe2(NHMe) (Z = Me)", "ωB97M-V": 245.2, "PBE0-D3(BJ)": 258.7, "r²SCAN-D4": 251.0, "ωB97M(2)": 246.7, "CCSD(T)": 241.2}, {"member": "BCl2(NHMe) (Z = Cl)", "ωB97M-V": 243.3, "PBE0-D3(BJ)": 257.0, "r²SCAN-D4": 249.5, "ωB97M(2)": 243.2, "CCSD(T)": 235.8}, {"member": "B(NHMe)3 (Z = NHMe, methylamido)", "ωB97M-V": 176.4, "PBE0-D3(BJ)": 188.3, "r²SCAN-D4": 181.5, "ωB97M(2)": 174.8, "CCSD(T)": 169.9}], "agreement": {"margin": 4.0, "all methods": {"on_each_member's_sign": {"agree": 4, "disagree": 0}, "on_each_pair's_order": {"agree": 5, "disagree": 0, "too_close_to_tell": 1}}, "PBE0-D3(BJ) against ωB97M-V": {"on_each_member's_sign": {"agree": 4, "disagree": 0}, "on_each_pair's_order": {"agree": 5, "disagree": 0, "too_close_to_tell": 1}, "mean_difference": 13.9, "mean_absolute_difference_as_percent_of_the_mean_size": 5.9, "mean_absolute_difference_in_changes_between_members_as_percent_of_their_mean_size": 4.8}, "r²SCAN-D4 against ωB97M-V": {"on_each_member's_sign": {"agree": 4, "disagree": 0}, "on_each_pair's_order": {"agree": 5, "disagree": 0, "too_close_to_tell": 1}, "mean_difference": 6.6, "mean_absolute_difference_as_percent_of_the_mean_size": 2.8, "mean_absolute_difference_in_changes_between_members_as_percent_of_their_mean_size": 4.7}, "ωB97M(2) against ωB97M-V": {"on_each_member's_sign": {"agree": 4, "disagree": 0}, "on_each_pair's_order": {"agree": 5, "disagree": 0, "too_close_to_tell": 1}, "mean_difference": 0.025, "mean_absolute_difference_as_percent_of_the_mean_size": 0.4, "mean_absolute_difference_in_changes_between_members_as_percent_of_their_mean_size": 3.5}, "CCSD(T) against ωB97M-V": {"on_each_member's_sign": {"agree": 4, "disagree": 0}, "on_each_pair's_order": {"agree": 5, "disagree": 0, "too_close_to_tell": 1}, "mean_difference": -6.47, "mean_absolute_difference_as_percent_of_the_mean_size": 2.8, "mean_absolute_difference_in_changes_between_members_as_percent_of_their_mean_size": 4.6}}}, {"quantity": "the saddle point's enthalpy over the separate reactants at 298 K, in kJ/mol", "methods_and_checks": ["Single points, in Gaussian bases, on PBE0-D3(BJ) structures, with shared vibrational and spin–orbit terms. CCSD(T) is in a triple-zeta basis, with MP2's correction to quadruple zeta. A member may never have been made. The check that follows covers only the members that are marked as within it. A check on 9 measured activation energies (of β-hydride elimination from alkyls of B, Al and Ga, and of the decay of SiH4, Si2H6 and GeH4) missed its marks, as only 5 gave a saddle in PBE0. With ωB97M-V added for such saddles, 9 of the same cases give one, and ωB97M-V is off by a mean of 10 kJ/mol (6.3%), and most on Si2H6, whose saddle lies under its products. Its changes between like molecules are 83% off, and too few are clear for a verdict."], "members": [{"member": "BH2(NHMe) (Z = H)", "note": "In enthalpy the saddle lies below the separate products, so parting those takes more than this barrier.", "ωB97M-V": 236.8, "PBE0-D3(BJ)": 234.5, "r²SCAN-D4": 227.3, "ωB97M(2)": 240.1, "CCSD(T)": 239.1}, {"member": "BMe2(NHMe) (Z = Me)", "ωB97M-V": 255.6, "PBE0-D3(BJ)": 256.0, "r²SCAN-D4": 248.0, "ωB97M(2)": 256.7, "CCSD(T)": 254.1}, {"member": "BCl2(NHMe) (Z = Cl)", "ωB97M-V": 273.4, "PBE0-D3(BJ)": 271.0, "r²SCAN-D4": 266.7, "ωB97M(2)": 277.6, "CCSD(T)": 276.7}, {"member": "B(NHMe)3 (Z = NHMe, methylamido)", "ωB97M-V": 317.0, "PBE0-D3(BJ)": 316.8, "r²SCAN-D4": 309.7, "ωB97M(2)": 319.0, "CCSD(T)": 317.2}], "agreement": {"margin": 4.0, "all methods": {"on_each_member's_sign": {"agree": 4, "disagree": 0}, "on_each_pair's_order": {"agree": 6, "disagree": 0}}, "PBE0-D3(BJ) against ωB97M-V": {"on_each_member's_sign": {"agree": 4, "disagree": 0}, "on_each_pair's_order": {"agree": 6, "disagree": 0}, "mean_difference": -1.12, "mean_absolute_difference_as_percent_of_the_mean_size": 0.5, "mean_absolute_difference_in_changes_between_members_as_percent_of_their_mean_size": 4.1}, "r²SCAN-D4 against ωB97M-V": {"on_each_member's_sign": {"agree": 4, "disagree": 0}, "on_each_pair's_order": {"agree": 6, "disagree": 0}, "mean_difference": -7.77, "mean_absolute_difference_as_percent_of_the_mean_size": 2.9, "mean_absolute_difference_in_changes_between_members_as_percent_of_their_mean_size": 3.4}, "ωB97M(2) against ωB97M-V": {"on_each_member's_sign": {"agree": 4, "disagree": 0}, "on_each_pair's_order": {"agree": 6, "disagree": 0}, "mean_difference": 2.65, "mean_absolute_difference_as_percent_of_the_mean_size": 1.0, "mean_absolute_difference_in_changes_between_members_as_percent_of_their_mean_size": 4.1}, "CCSD(T) against ωB97M-V": {"on_each_member's_sign": {"agree": 4, "disagree": 0}, "on_each_pair's_order": {"agree": 6, "disagree": 0}, "mean_difference": 1.07, "mean_absolute_difference_as_percent_of_the_mean_size": 0.7, "mean_absolute_difference_in_changes_between_members_as_percent_of_their_mean_size": 6.4}}}]}